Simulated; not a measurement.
{"property": "hyperfine couplings of a paramagnetic defect, as ESR and ENDOR would see them", "host": "hafnon, HfSiO₄", "formula": "HfSiO4", "defect": "Co on a site of Hf", "symbol": "Co_Hf", "charge": 0, "spin_S": "5/2", "method": "Every coupling is calculated by DFT, and not measured, in the plane-wave PAW program VASP 6.6.1 (a patched build), with the tensors as in Szász, Hornos, Marsman and Gali (Phys. Rev. B 88, 075202). Each is under its method's name: the screened hybrid HSE06; DD-PBE0, an unscreened hybrid with a share of 1/ε∞ = 0.269 of exact exchange (with ε∞ from r²SCAN in our DFT code); the meta-GGA r²SCAN; or the GGA PBEsol. With less exact exchange a trapped carrier tends to spread further. The cell has 180 sites, on r²SCAN's lattice from our DFT code, with the Γ point alone, a cutoff of 400 eV and the PAW files Co_pv, Hf_sv, O and Si_GW. The starting structure and the spin came from an earlier search over sites, shapes and spins, in r²SCAN and HSE06 in our DFT code. HSE06 relaxed it at that spin, aiming at forces under 0.05 eV/Å. Each method was then made self-consistent at that one structure and spin, from HSE06's orbitals. The contact term includes VASP's perturbative term for the core's polarisation at Co and O, which VASP finds with a GGA's potential in every method. It leaves out the frozen core's polarisation at Hf and Si. No quadrupole coupling is given for Hf, as the field gradient there depends too much on the PAW file or on spin–orbit coupling. No zero-field splitting is given, since this method can't give one for spins on heavier atoms or on separate anions. The calculation is scalar-relativistic, with no spin–orbit coupling, and so has no g shift and no orbital term. It has no vibrations either. Nuclear spins, moments and abundances are from EasySpin's table, after Stone (IAEA INDC(NDS)-0658 and 0650).", "lab_check": "For transition-metal guests' own nuclei, the method missed its check against 28 measured couplings: HSE06's median error in a coupling's size was 39%, with 8 within 30%. DD-PBE0's was 39%, r²SCAN's 51% and PBEsol's 48%. Even the 16 d³ and d⁵ ions of V to Fe, which have little orbital moment, were all too small in size in HSE06, by 30 to 57%. The 5 d⁷ and d⁸ ions of Co, Ni and Cu, whose orbital term is left out, were all too large, by 15 to 216%. For nuclei other than transition-metal guests' own, the method passed its check against 73 measured couplings of 45 centres: HSE06's median error in a coupling's size was 7%, with 65 within 30%. DD-PBE0's was 7%, r²SCAN's 10% and PBEsol's 19%. HSE06's median error in 16 measured quadrupole couplings' sizes was 8%, and 58 of 71 centres had the point group of their source's model. Signs weren't checked, and many of the measured values were read from abstracts or from others' tables. Another 8 measured centres have no finished calculation.", "known_error": "In tests in HSE06 on a few centres, the largest coupling of the atom with the most spin changed by up to 7% in a cell twice as large (5 centres, in SiC, AlN, Si₃N₄ and HfO₂), by up to 3% with a higher cutoff and finer grids (9 centres), and by under 1% when relaxed further (10). In the first two of those tests, weaker couplings changed by up to 11% and 6%. All of those were at the Γ point. For five more centres in smaller cells of InGaZnO₄, In₂O₃ and ZnO, three of them at a mean-value point, the higher cutoff and finer grids changed none by over 4%. In narrower gaps the spin reaches further, and the errors are larger: for Se⁺ in Si, in PBEsol, 512 sites on a mesh changed the nearest Si's coupling by about 20%, and a weaker one by over a factor of two. Each PAW file was tested on a few small radicals or free ions, against all-electron X2C in PySCF in the same functional, with the coupling's operator by our own code. Each isotope below has VASP's error in a for the worst test with s-like spin, and for the worst with pure p or d spin, whose a comes from polarisation alone, where there was such a test. Those errors are percentages of the all-electron HSE06 value, and a positive one lies on the side away from zero. With p or d spin, much of r²SCAN's and PBEsol's difference from HSE06 in a is this error in the core's treatment, so b and the atoms' spins compare the functionals more fairly. The field gradients weren't tested in that way. Quadrupole couplings of B, Zn, Ga, Ge and In may be somewhat off. Searching 47 defects again, with three times the random moves, found a state that was over 0.1 eV lower at 5 of their 154 stable charges (3%), all in oxides.", "definitions": "Couplings are for H = S·A·I, with the state's whole spin S, and include the sign of the isotope's magnetic moment. The isotropic part a is the contact term. The axial part b is half of the dipolar principal value of largest size, so an axial tensor has a + 2b along its axis and a − b across it. At g = 2, 28.0 MHz splits a line by 1 mT. Vzz is the electric field gradient's principal value of largest size, and η is |Vxx − Vyy|/|Vzz|. In the methods other than HSE06, b and Vzz are from the principal values whose axes lie nearest to HSE06's. An atom's spin is the net spin, in electrons, of all the space that is nearer to it than to any other atom, so a vacancy's is shared among its neighbours. The parts by angular momentum are those within its PAW sphere, which misses much of a diffuse orbital and can take in some of a neighbour's. Places are in Å from the defect's middle. They and the axes are in the Cartesian frame of the primitive cell below. A small v is a vacancy.", "notes": ["Spin lies in the d shell of Co. Except in high-spin d⁵ and octahedral d³, the missing orbital term can change its couplings by up to a factor of three, or even their sign."], "structure_in_HSE06": {"in_words": "One Co lies on an 8-fold site of Hf, with 7 O at 1.98 to 2.44 Å.", "atoms_as_element_x_y_z_spin": ["Co 0.00 0.00 0.00 3.25", "O 1.97 0.00 0.15 0.11", "O -0.10 -1.98 -0.61 0.10", "O -0.10 1.99 -0.61 0.10", "O -0.09 1.22 1.71 0.13", "O -0.09 -1.22 1.72 0.13", "O -2.12 0.00 0.08 0.09", "O 1.10 0.00 -2.18 0.14", "O -1.40 0.00 -2.40 0.74", "Si -0.09 0.00 2.78 0.00"]}, "spin_on_all_atoms_by_element": {"HSE06": {"Co": 3.25, "Hf": -0.01, "O": 1.75, "Si": 0.01}, "DD-PBE0": {"Co": 3.27, "Hf": -0.01, "O": 1.73, "Si": 0.01}, "r²SCAN": {"Co": 3.16, "Hf": -0.01, "O": 1.83, "Si": 0.01}, "PBEsol": {"Co": 3.07, "Hf": 0.01, "O": 1.89, "Si": 0.03}}, "isotopes": {"⁵⁹Co": {"I": "7/2", "γ/2π_MHz/T": 10.077, "Q_barn": 0.42, "natural_abundance_percent": 100.0, "tests_on_radicals": {"with pure d spin": {"all_electron_a_in_HSE06_MHz": -307, "VASP's_error_percent": {"HSE06": 6, "r²SCAN": 34, "PBEsol": 7}}}}, "¹⁷O": {"I": "5/2", "γ/2π_MHz/T": -5.774, "Q_barn": -0.0256, "natural_abundance_percent": 0.038, "tests_on_radicals": {"with s-like spin": {"all_electron_a_in_HSE06_MHz": -275, "VASP's_error_percent": {"HSE06": 3, "r²SCAN": 15, "PBEsol": 6}}, "with pure p spin": {"all_electron_a_in_HSE06_MHz": -58.8, "VASP's_error_percent": {"HSE06": 5, "r²SCAN": 69, "PBEsol": 19}}, "VASP's_error_in_b_in_HSE06_percent": 2}}, "²⁹Si": {"I": "1/2", "γ/2π_MHz/T": -8.465, "natural_abundance_percent": 4.6832, "tests_on_radicals": {"with s-like spin": {"all_electron_a_in_HSE06_MHz": -416, "VASP's_error_percent": {"HSE06": 1, "r²SCAN": -5, "PBEsol": 2}}, "with pure p spin": {"all_electron_a_in_HSE06_MHz": -145, "VASP's_error_percent": {"HSE06": 3, "r²SCAN": -15, "PBEsol": 8}}, "VASP's_error_in_b_in_HSE06_percent": -1}}, "¹⁷⁷Hf": {"I": "7/2", "γ/2π_MHz/T": 1.728, "Q_barn": 3.37, "natural_abundance_percent": 18.6, "tests_on_radicals": {"with pure d spin": "none", "with s-like spin": {"all_electron_a_in_HSE06_MHz": 511, "VASP's_error_percent": {"HSE06": 10, "r²SCAN": 10, "PBEsol": 12}}, "VASP's_error_in_b_in_HSE06_percent": -7}}}, "about_the_shells": "No symmetry was imposed on the runs. The approximate point group has those of the crystal's operations that keep the nearby atoms within 0.07 Å (0.2 Å in a flexible network, if its bonds match), and the main spins and their couplings within 15%, in HSE06 or on a mesh if one was run. Spins and tensors are averaged over it, since the supercell and its k-point often have less symmetry than the defect. Where they split like nuclei by more than that, the group found is too low. A shell is the nuclei of one element that lie about as far from the defect's middle and whose principal values match within about 5% of the largest, by symmetry or by chance. Its values are their mean, and its place, neighbours and axis are those of one of them. Only the defect's own atoms, those with the most spin and the most strongly coupled are given, and none that lies nearly as close to the defect's image in the next cell. The values are for one frozen structure, whose spin can be gathered on fewer atoms than ESR finds. A real centre that hops or tunnels between like distortions shows their average, and one on another of the host's sites may differ.", "approximate_point_group": "Cs", "shells": [{"nucleus": "⁵⁹Co", "count": 1, "role": "the defect's own and the one with the most spin in HSE06", "place_Å": "0.00 0.00 0.00", "neighbours": "6 O at 1.98 to 2.12 Å", "spin_on_each_atom": {"HSE06": 3.252, "DD-PBE0": 3.27, "r²SCAN": 3.161, "PBEsol": 3.072}, "spin_in_its_sphere_in_HSE06": {"p": 0.003, "d": 3.217}, "isotropic_a_MHz": {"HSE06": -142, "DD-PBE0": -145, "r²SCAN": -123, "PBEsol": -114}, "core's_part_of_a_in_HSE06_MHz": -171, "axial_b_MHz": {"HSE06": 34.6, "DD-PBE0": 35.0, "r²SCAN": 23.0, "PBEsol": 13.5}, "principal_values_in_HSE06_MHz": [-199, -155, -72.9], "axis_of_b_in_HSE06": "0.00 1.00 0.00", "quadrupole_coupling_eQVzz/h_MHz": {"HSE06": 194, "DD-PBE0": 197, "r²SCAN": 123, "PBEsol": 65.1}, "η_in_HSE06": 0.61}, {"nucleus": "¹⁷O", "count": 1, "place_Å": "-1.40 0.00 -2.40", "from_the_nearest_atom_with_the_most_spin_Å": 2.78, "neighbours": "1 Si at 1.66 Å and 1 Hf at 2.15 Å", "spin_on_each_atom": {"HSE06": 0.738, "DD-PBE0": 0.755, "r²SCAN": 0.567, "PBEsol": 0.409}, "spin_in_its_sphere_in_HSE06": {"s": 0.012, "p": 0.612}, "isotropic_a_MHz": {"HSE06": -9.77, "DD-PBE0": -10.0, "r²SCAN": -14.8, "PBEsol": -3.86}, "core's_part_of_a_in_HSE06_MHz": 19.4, "axial_b_MHz": {"HSE06": -23.4, "DD-PBE0": -24.0, "r²SCAN": -18.4, "PBEsol": -12.7}, "principal_values_in_HSE06_MHz": [-56.7, 13.8, 13.6], "axis_of_b_in_HSE06": "0.53 0.00 0.85", "quadrupole_coupling_eQVzz/h_MHz": {"HSE06": -12.8, "DD-PBE0": -13.2, "r²SCAN": -9.07, "PBEsol": -5.38}, "η_in_HSE06": 0.66}, {"nucleus": "¹⁷O", "count": 2, "place_Å": "-0.10 -1.98 -0.61", "from_the_nearest_atom_with_the_most_spin_Å": 2.08, "neighbours": "1 Si at 1.63 Å, 1 Co at 2.08 Å and 1 Hf at 2.25 Å", "spin_on_each_atom": {"HSE06": 0.103, "DD-PBE0": 0.1, "r²SCAN": 0.13, "PBEsol": 0.16}, "spin_in_its_sphere_in_HSE06": {"s": 0.01, "p": 0.087}, "isotropic_a_MHz": {"HSE06": -16.7, "DD-PBE0": -16.7, "r²SCAN": -19.1, "PBEsol": -18.3}, "core's_part_of_a_in_HSE06_MHz": 2.6, "axial_b_MHz": {"HSE06": -2.58, "DD-PBE0": -2.56, "r²SCAN": -2.94, "PBEsol": -2.76}, "principal_values_in_HSE06_MHz": [-21.9, -15.1, -13.2], "axis_of_b_in_HSE06": "0.06 0.98 0.20", "quadrupole_coupling_eQVzz/h_MHz": {"HSE06": -3.99, "DD-PBE0": -4.0, "r²SCAN": -3.95, "PBEsol": -3.84}, "η_in_HSE06": 0.84}, {"nucleus": "¹⁷O", "count": 2, "place_Å": "-0.09 1.22 1.71", "from_the_nearest_atom_with_the_most_spin_Å": 2.1, "neighbours": "1 Si at 1.62 Å, 1 Co at 2.10 Å and 1 Hf at 2.10 Å", "spin_on_each_atom": {"HSE06": 0.13, "DD-PBE0": 0.128, "r²SCAN": 0.156, "PBEsol": 0.175}, "spin_in_its_sphere_in_HSE06": {"s": 0.007, "p": 0.114}, "isotropic_a_MHz": {"HSE06": -10.8, "DD-PBE0": -10.8, "r²SCAN": -12.2, "PBEsol": -9.87}, "core's_part_of_a_in_HSE06_MHz": 3.68, "axial_b_MHz": {"HSE06": -4.86, "DD-PBE0": -4.82, "r²SCAN": -5.34, "PBEsol": -5.44}, "principal_values_in_HSE06_MHz": [-20.5, -6.32, -5.59], "axis_of_b_in_HSE06": "-0.01 0.55 0.83", "quadrupole_coupling_eQVzz/h_MHz": {"HSE06": 3.62, "DD-PBE0": 3.61, "r²SCAN": 3.44, "PBEsol": 3.47}, "η_in_HSE06": 0.25}, {"nucleus": "¹⁷O", "count": 1, "place_Å": "1.97 0.00 0.15", "from_the_nearest_atom_with_the_most_spin_Å": 1.98, "neighbours": "1 Si at 1.63 Å, 1 Co at 1.98 Å and 1 Hf at 2.23 Å", "spin_on_each_atom": {"HSE06": 0.107, "DD-PBE0": 0.105, "r²SCAN": 0.137, "PBEsol": 0.169}, "spin_in_its_sphere_in_HSE06": {"s": 0.009, "p": 0.091}, "isotropic_a_MHz": {"HSE06": -15.5, "DD-PBE0": -15.4, "r²SCAN": -16.8, "PBEsol": -15.6}, "core's_part_of_a_in_HSE06_MHz": 2.83, "axial_b_MHz": {"HSE06": -2.33, "DD-PBE0": -2.34, "r²SCAN": -2.26, "PBEsol": -2.22}, "principal_values_in_HSE06_MHz": [-20.1, -15.2, -11.1], "quadrupole_coupling_eQVzz/h_MHz": {"HSE06": -3.05, "DD-PBE0": -3.08, "r²SCAN": -2.73, "PBEsol": -2.69}, "η_in_HSE06": 0.98}, {"nucleus": "¹⁷O", "count": 1, "place_Å": "-2.12 0.00 0.08", "from_the_nearest_atom_with_the_most_spin_Å": 2.12, "neighbours": "1 Si at 1.64 Å, 1 Co at 2.12 Å and 1 Hf at 2.22 Å", "spin_on_each_atom": {"HSE06": 0.086, "DD-PBE0": 0.084, "r²SCAN": 0.102, "PBEsol": 0.128}, "spin_in_its_sphere_in_HSE06": {"s": 0.009, "p": 0.075}, "isotropic_a_MHz": {"HSE06": -14.1, "DD-PBE0": -14.1, "r²SCAN": -14.9, "PBEsol": -14.0}, "core's_part_of_a_in_HSE06_MHz": 2.25, "axial_b_MHz": {"HSE06": -1.82, "DD-PBE0": -1.81, "r²SCAN": -2.19, "PBEsol": -2.34}, "principal_values_in_HSE06_MHz": [-17.7, -12.5, -12.0], "axis_of_b_in_HSE06": "1.00 0.00 -0.07", "quadrupole_coupling_eQVzz/h_MHz": {"HSE06": 3.91, "DD-PBE0": 3.92, "r²SCAN": 3.42, "PBEsol": 3.08}, "η_in_HSE06": 0.76}, {"nucleus": "²⁹Si", "count": 1, "place_Å": "-0.01 0.00 -3.30", "from_the_nearest_atom_with_the_most_spin_Å": 3.3, "neighbours": "4 O at 1.58 to 1.66 Å", "spin_on_each_atom": {"HSE06": -0.013, "DD-PBE0": -0.012, "r²SCAN": -0.011, "PBEsol": -0.002}, "spin_in_its_sphere_in_HSE06": {"s": -0.004, "p": -0.009, "d": -0.004}, "isotropic_a_MHz": {"HSE06": 5.92, "DD-PBE0": 5.97, "r²SCAN": 5.54, "PBEsol": 3.7}, "axial_b_MHz": {"HSE06": -0.27, "DD-PBE0": -0.27, "r²SCAN": -0.28, "PBEsol": -0.28}, "principal_values_in_HSE06_MHz": [6.4, 5.99, 5.38], "axis_of_b_in_HSE06": "-0.30 0.00 0.95"}, {"nucleus": "¹⁷⁷Hf", "count": 1, "place_Å": "-3.44 0.00 -1.70", "from_the_nearest_atom_with_the_most_spin_Å": 3.84, "neighbours": "8 O at 2.08 to 2.28 Å", "spin_on_each_atom": {"HSE06": -0.01, "DD-PBE0": -0.01, "r²SCAN": -0.008, "PBEsol": -0.004}, "spin_in_its_sphere_in_HSE06": {"p": -0.001, "d": -0.01}, "isotropic_a_MHz": {"HSE06": -3.46, "DD-PBE0": -3.49, "r²SCAN": -3.27, "PBEsol": -2.29}, "axial_b_MHz": {"HSE06": -0.08, "DD-PBE0": -0.08, "r²SCAN": -0.07, "PBEsol": -0.05}, "principal_values_in_HSE06_MHz": [-3.63, -3.41, -3.35], "axis_of_b_in_HSE06": "-0.53 0.00 0.85"}], "agreement_between_methods": {"about": "Each is against HSE06. The overlap is 1 − Σ|s − s′|/Σ(|s| + |s′|) over all atoms, and is 1 where their spins are the same. The counts and the mean are over the shells above that have a principal value of 5 MHz or more in HSE06, and the mean is of the changes' sizes, in the principal value whose axis lies nearest to that of HSE06's largest. DD-PBE0 has nearly HSE06's share of exact exchange in this host, so their agreement is little test.", "DD-PBE0": {"overlap_of_the_atoms'_spins": 0.99, "shells_with_the_same_sign_of_a": "7 of 7", "same_strongest_shell": true, "mean_change_in_the_largest_principal_value_percent": 1}, "r²SCAN": {"overlap_of_the_atoms'_spins": 0.95, "shells_with_the_same_sign_of_a": "7 of 7", "same_strongest_shell": true, "mean_change_in_the_largest_principal_value_percent": 11}, "PBEsol": {"overlap_of_the_atoms'_spins": 0.9, "shells_with_the_same_sign_of_a": "7 of 7", "same_strongest_shell": true, "mean_change_in_the_largest_principal_value_percent": 18}}, "host_crystal": {"space_group": "I4_1/amd", "primitive_cell_Å": ["3.2906 3.2906 2.9854", "-3.2906 -3.2906 2.9854", "3.2906 -3.2906 -2.9854"], "supercell_matrix": [[3, 1, 1], [-1, 0, 2], [-2, -3, -2]], "nearest_image_Å": 13.7}, "run_times": ["a rough start in PBEsol or PBEsol+U, an HSE06 relaxation, and the couplings in HSE06 and then in the three other methods, in VASP (180 atoms): 15,394 s on 16 vCPUs (AMD EPYC)."]}